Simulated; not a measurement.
{"formula": "K2Sn2Ge2O7", "space_group": "P-3m1", "property": "relaxed structure and formation energy", "method": {"name": "r²SCAN", "program": "dft", "known_error": "On oxides and halides in our tests, it missed measured formation enthalpies by 0.07 eV per atom and volumes by 1% on average. Its competing phases and elements may have used any of our builds. Put on one zero, their energies agreed within 0.13 meV per atom in nine of ten, but about one magnetic run in fifty ended in another state."}, "notes": ["The values with spin–orbit coupling rest on a further run, with no atom moved. All the others leave it out.", "The hull is built from a list of measured and predicted phases of these elements, in the same method. Most of those were relaxed by a learned potential and then loosely by DFT, which in a few left the potential's cell as it was.", "A label such as O1 counts that element's sites, in the structure's order.", "The formation energy is relative to bcc K, grey Sn, diamond Ge and O₂ molecules.", "Our list of phases has no other structure of this formula, so none was compared.", "The gap in r²SCAN is typically 20 to 30% too narrow, by our tests."], "structure": {"cell": {"a": 5.713, "c": 7.824}, "sites": [["K", "2d", "1/3", "2/3", 0.4082], ["Sn", "2d", "1/3", "2/3", 0.8698], ["Ge", "2c", 0, 0, 0.2244], ["O", "1a", 0, 0, 0], ["O", "6i", 0.1675, 0.8325, 0.7054]], "relaxed_in": "r²SCAN", "before_relaxation": {"source": "a calculated one, made by putting other elements into a structure from the Materials Project or the Crystallography Open Database and relaxing it with the learned potential PET-OMat", "space_group": "P-3", "cell": {"a": 5.773, "c": 8.095}, "sites": [["K", "2d", "1/3", "2/3", 0.4168], ["Sn", "2d", "1/3", "2/3", 0.8716], ["Ge", "2c", 0, 0, 0.2199], ["O", "1a", 0, 0, 0], ["O", "6g", 0.1294, 0.333, 0.7102]]}}, "values": {"formation_energy_eV_per_atom": -1.824, "energy_above_hull_meV_per_atom": 0, "cohesive_energy_eV_per_atom": 4.58, "band_gap_eV": 2.84, "gap_is_direct": false, "least_direct_gap_eV": 3.47, "density_g_per_cm3": 4.3, "volume_Å3_per_atom": 17.01, "magnetic_order": "none", "formation_energy_with_spin_orbit_eV_per_atom": -1.821, "band_gap_with_spin_orbit_eV": 2.84, "least_direct_gap_with_spin_orbit_eV": 3.47, "dimensions_of_bonding": 3, "is_polar": false, "nearest_neighbours_Å": {"Ge–O": 1.75, "Sn–O": 2.09, "K–O": 2.85}, "neighbours": {"K": "9 O (3 at 2.85 and 6 at 2.99 Å)", "Sn": "3 O at 2.09 Å [SnO₃ trigonal pyramid]", "Ge": "4 O (3 at 1.75 and 1 at 1.76 Å) [GeO₄ tetrahedron]", "O1": "2 Ge at 1.76 Å (180° apart)", "O2": "1 Ge at 1.75 Å, 1 Sn at 2.09 Å (Ge–O–Sn 124°) and 3 K (1 at 2.85 and 2 at 2.99 Å)"}, "shortest_distances_of_other_pairs_Å": {"Sn–Ge": 3.38, "Ge–Ge": 3.51, "K–K": 3.6, "K–Ge": 3.6, "K–Sn": 3.61, "Sn–Sn": 3.88}, "lowest_mixture_of_other_formulas": [{"formula": "K2SnGe2O7", "space_group": "C2/c", "share_of_atoms": 0.923, "formation_energy_eV_per_atom": -1.941, "structure_is_from": "our own calculations"}, {"formula": "Sn", "share_of_atoms": 0.077}], "energy_above_that_mixture_meV_per_atom": -33}, "notes_on_the_results": {"notes": ["DFT reaches this structure both by itself and after a learned potential has taken the relaxation's first steps. No distortion of lower symmetry was looked for, except any that an order of spins or orbitals brings, so the crystal may be unstable against one.", "The crystal's relaxation began in space group P-3 with 13 atoms in the primitive cell, and ended within 0.03 Å of the higher symmetry of space group P-3m1.", "Through its 3 O, Sn shares corners with 3 Ge. Through its 4 O, Ge shares corners with 3 Sn and 1 Ge (Ge–O–Ge 180°). That count leaves out K.", "The relaxed crystal is itself among the listed phases, one from OQMD.", "No moments survive from a start with parallel spins.", "The band gap is indirect, from Γ to K. The least direct gap lies at a point near k = (0.31, 0.31, 0). Here k is in the reciprocal axes of the conventional cell."]}, "run_times": {"relaxation_and_ground_state": ["The learned potential PET-MAD, first guess at the structure, which DFT may not use (13 atoms): 17 s on 4 vCPUs (AMD EPYC).", "r²SCAN single point, 4 runs (13 atoms): from 6 s (36 k-points) to 14 s (240 k-points) on 4 vCPUs, summing to 40 s.", "r²SCAN relaxation, 2 runs (13 atoms): 11 s (24 k-points, 6 steps) and 20 s (48 k-points, 8 steps) on 4 vCPUs.", "r²SCAN single point with band energies, 3 runs (13 atoms, 48 k-points): from 8 s (bands at 19 k-points) to 12 s (bands at 39 k-points) on 4 vCPUs (AMD EPYC), summing to 31 s.", "r²SCAN+SOC single point with band energies (13 atoms, 36 k-points, bands at 12 k-points): 8 s on 16 vCPUs (AMD EPYC).", "Together these used 10 vCPU-minutes."]}}